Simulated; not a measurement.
{"step": "AlI3* → AlI2* + I*", "face": "η₂-CuAl(001)", "about": "Part of a network of reactions for the thermal atomic layer deposition of CuAl on itself. The slab was cut from the crystal at rev-vdW-DF2's lattice (a = 12.064, b = 4.085, c = 6.914 Å), and is 11.3 Å thick, with its lowest 70% of atoms held and Al and Cu outermost. That cell is monoclinic, with β = 124.9°. In rev-vdW-DF2 it had the lowest surface energy of 43 endings of 6 low-index faces that aren't polar, each in its smallest cell, at chemical potentials midway between those of the film's equilibria with its two neighbouring solids. In rev-vdW-DF2's tests of this slab with Cl, CO and an adatom, a finer k-mesh than the energies' moved an energy of adsorption by up to 0.02 eV (1.6%), a wider cell (where the site was the same) by 0.01 eV (1.1%), and more held layers by 0.05 eV (3.6%), where the percentages are of those energies' mean size. The film is taken to be this form of the crystal, though it may grow in another, or be amorphous.", "method": "Plane-wave PAW DFT in our DFT code. rev-vdW-DF2 made the structures and vibrations, from starts that learned potentials proposed, and r²SCAN+rVV10, optB88-vdW and RPBE are single points on those structures. optB88-vdW is close kin to rev-vdW-DF2, so their agreement shows little, and RPBE has no dispersion, so it binds large fragments too weakly. A star marks what is adsorbed. Each fragment is alone in its cell on a clean face, where a film that grows is crowded and rough. Energies are electronic, with no zero-point energy unless they say so. The slab is Al60Cu55, with its lowest 80 atoms held, in a cell of 1.23 nm² by 27.5 Å, with a dipole correction. Its k-mesh is 2×2 shifted for structures and 3×3 shifted for energies, which are extrapolated from a Gaussian smearing of 0.2 eV. Each energy had a search for lower electronic states. rev-vdW-DF2's also tested for a magnet, and the other methods have spin only where it found one. Wavenumbers are with the slab held still, so by the reduced mass the stretch of a bond to one of its atoms is too low, by up to about half where that atom is much the lighter. Reactants and products are each at their lowest found, and apart, from runs that aren't among those timed here. For a metal complex that any cycle doses, a whole silane, H2, O2, O3 and N2O, that is only among the forms in which it lands from the gas. Free molecules and solids were relaxed in rev-vdW-DF2 too, in cells and meshes of their own, and each method has one cutoff for them and the slab. Atoms count as bonded within 1.22 times the sum of their covalent radii plus 0.1 Å, and hollows of different stacking aren't told apart.", "search": "The learned potential PET-MAD began 18 scans and 40 guesses with the bonds half made, and refined the lowest, which it also tried at 24 other places. Another learned potential climbed from 32 copies of the lowest tops. DFT tried 4 of the lowest paths, and a lower one may exist. Moves between sites and conformers are taken to be faster than the step. One calculator jumped between all these structures, which is the likely cause of any warning on its trajectory's energy.", "known_errors": ["Against 15 barriers of small molecules on Ru, Rh, Ir and NiAl, derived from measurements (three are those of functionals that match molecular beams, one of them RPBE), the mean absolute error was 0.41 eV (46% of the mean size) in rev-vdW-DF2, 0.50 (55%) in r²SCAN+rVV10, 0.35 (39%) in optB88-vdW and 0.16 (18%) in RPBE. On average rev-vdW-DF2 put the 7 from the gas 0.56 eV (77%) too low, the 5 splittings on the surface 0.29 eV (31%) too low and the 3 recombinations 0.28 eV (22%) too high. In rev-vdW-DF2, 29 differences between them of over 0.2 eV (0.87 on average) were 58% off, and 86% had the right sign. So rev-vdW-DF2 missed our pass mark (0.2 eV and 25%, with differences under 50% off and 85% right in sign). RPBE met it. Trends between faces are barely tested. No measured case had a halogen, a precursor or a large ligand, or was on Mo or a silicide.", "In all 26 whole reactions that were checked against tabulated enthalpies (of metal halides, carbonyls and RuO₄), all four methods put the way from the gaseous precursor to the film too far uphill, by a mean 1.6 to 1.9 eV a molecule (47% to 57% of the mean size). Their spread doesn't show this error, and how it's shared among the steps is unknown.", "A random 162 steps were searched again on PET-MAD alone, about three times as hard and from another seed. In rev-vdW-DF2 its top was over 0.1 eV lower (about 14% of a typical barrier) in 24, and that much higher in 11. Only 10 of the lower ones were converged saddles that lead to the products, and those were at most 0.5 eV lower.", "As a test of the program alone, VASP made r²SCAN+rVV10 single points on the same structures for 1099 steps of smaller fragments without spin. Its barriers differed from our DFT code's by a mean 0.004 eV (0.6% of their mean size), and by at most 0.03."], "outcome": "The top is a saddle that was converged on DFT's forces, with a negative curvature along its mode. DFT relaxations from its two sides gave the structures before and after it. Those could stop at 0.05 eV/Å, so either may be a shelf and no true minimum.", "top_above_the_reactants_eV": {"rev-vdW-DF2": 0.15, "r²SCAN+rVV10": 0.35, "optB88-vdW": 0.13, "RPBE": 0.36, "range": "0.23 eV, 93% of their mean size (0.22 eV without RPBE)"}, "top_above_the_free_molecule_eV": {"rev-vdW-DF2": -2.36, "r²SCAN+rVV10": -2.26, "optB88-vdW": -2.47, "RPBE": -1.09, "range": "1.38 eV, 67% of their mean size (0.21 eV without RPBE)", "signs": "agree"}, "reaction_energy_eV": {"rev-vdW-DF2": -0.08, "r²SCAN+rVV10": -0.01, "optB88-vdW": -0.06, "RPBE": 0.0, "range": "0.08 eV, of values near zero (0.07 eV without RPBE)", "signs": "too near zero to tell"}, "rates": {"about": "By transition-state theory, at kT/h over the highest in free energy of the top and the two sides, with no tunnelling, diffusion or count of equivalent paths. Where two fragments meet, a constant is per site, and is to be multiplied by both coverages. The adsorbate's atoms vibrate harmonically on a rigid slab, with imaginary modes and those under 50 cm⁻¹ raised to that, which understates the entropy of what is loosely bound.", "°C": [200, 300, 400], "forward": {"rev-vdW-DF2_zero_point_change_to_the_top_eV": -0.02, "rev-vdW-DF2_prefactor_over_the_top_at_300_°C_per_s": "4.4e+12", "log10_rate_constant_per_s": {"rev-vdW-DF2": [11.2, 11.5, 11.7], "r²SCAN+rVV10": [9.0, 9.7, 10.2], "optB88-vdW": [11.4, 11.6, 11.8], "RPBE": [9.0, 9.7, 10.1], "range": [2.4, 1.9, 1.7], "range_without_RPBE": [2.4, 1.9, 1.6]}}, "backward": {"rev-vdW-DF2_zero_point_change_to_the_top_eV": -0.01, "rev-vdW-DF2_prefactor_over_the_top_at_300_°C_per_s": "2.6e+12", "log10_rate_constant_per_s": {"rev-vdW-DF2": [10.1, 10.5, 10.8], "r²SCAN+rVV10": [8.6, 9.3, 9.8], "optB88-vdW": [10.5, 10.8, 11.1], "RPBE": [8.7, 9.4, 9.8], "range": [1.9, 1.5, 1.3], "range_without_RPBE": [1.9, 1.5, 1.3]}}, "from_the_gas": {"about": "Of an ideal gas that is trapped at every collision, and then either leaves or takes this step, on 15 sites a nm².", "collisions_per_site_and_s_at_10_Pa": [4000.0, 3600.0, 3400.0], "log10_chance_per_collision": {"rev-vdW-DF2": [0.0, 0.0, 0.0], "r²SCAN+rVV10": [0.0, 0.0, 0.0], "optB88-vdW": [0.0, 0.0, 0.0], "RPBE": [0.0, 0.0, 0.0], "range": [0.0, 0.0, 0.0], "range_without_RPBE": [0.0, 0.0, 0.0]}}}, "in_rev-vdW-DF2": {"apart": {"AlI3*": "Al to 1 Cu; I to 1 Al (×2)", "AlI2*": "Al to 3 Al and 2 Cu; I to 1 Al (×2)", "I*": "I to 2 Al"}, "along_the_path": {"before": {"eV_against_the_top_on_the_structures_mesh": -0.11, "parting_Al1–I2_Å": 2.69, "bonded": "Al to 1 Al and 1 Cu; I to 1 Al (×3)"}, "top": {"eV_against_the_top_on_the_structures_mesh": 0.0, "parting_Al1–I2_Å": 3.65, "bonded": "Al to 2 Al and 1 Cu; I to 1 Al (×3)"}, "after": {"eV_against_the_top_on_the_structures_mesh": -0.04, "parting_Al1–I2_Å": 3.94, "bonded": "Al to 2 Al and 1 Cu; I to 2 Al; I to 1 Al (×2)"}}, "at_the_top": {"bonds_to_the_slab_Å": {"Al1–Cu(s)": [2.35], "Al1–Al(s)": [3.07, 3.15], "I2–Al(s)": [2.69], "I3–Al(s)": [2.82], "I4–Al(s)": [2.79]}, "own_bonds_Å": {"Al1–I3": 2.76, "Al1–I4": 2.8}, "bader_charge_e": -0.97, "bader_charges_e": {"Al1": 1.16, "I2": -0.69, "I3": -0.72, "I4": -0.72}, "work_function_eV": {"clean": 4.09, "with_it": 4.47}, "d_band_centre_of_the_bonded_atoms_when_clean_eV": -3.45, "largest_move_of_a_slab_atom_Å": 0.29, "wavenumbers_cm-1": "14i 25 27 34 43 56 69 78 104 136 206 262", "structure_Å": "Al1 0.00 0.00 2.19; I2 0.38 3.61 2.51; I3 -2.67 -0.38 2.77; I4 0.97 -2.57 2.74; Al(s) -2.21 0.23 0.06; Al(s) 1.31 -1.91 0.05; Cu(s) 0.29 0.44 -0.10; Al(s) -0.68 2.75 0.19"}}, "run_times": ["a search for a fragment's poses with the learned potential PET-MAD (119 atoms): 907 s on 16 vCPUs (AMD EPYC).", "a search for a step's saddles with the learned potential PET-MAD (119 atoms): 585 s on 16 vCPUs (Intel Xeon).", "rev-vdW-DF2 search for a saddle and its ends in our DFT code, with the learned potential PET-MAD choosing the steps, 2 runs (119 atoms): 448 to 1,694 s each on 16 vCPUs (Intel Xeon).", "rev-vdW-DF2 relaxation of a slab in our DFT code (115 atoms): 109 s on 16 vCPUs (Intel Xeon).", "rev-vdW-DF2 single point on a slab in our DFT code, with a search for lower electronic states, 3 runs (115 to 119 atoms): 61 to 696 s each on 16 vCPUs (AMD EPYC, Intel Xeon).", "r²SCAN+rVV10 single point on a slab in our DFT code, with a search for lower electronic states, 2 runs (115 to 119 atoms): 171 to 398 s each on 16 vCPUs (AMD EPYC, Intel Xeon).", "optB88-vdW single point on a slab in our DFT code, with a search for lower electronic states, 2 runs (115 to 119 atoms): 59 to 266 s each on 16 vCPUs (AMD EPYC, Intel Xeon).", "RPBE single point on a slab in our DFT code, with a search for lower electronic states, 2 runs (115 to 119 atoms): 43 to 65 s each on 16 vCPUs (AMD EPYC).", "searches for saddles and their ends with a learned potential, and not DFT (119 atoms): 22 s on one shared H100.", "rev-vdW-DF2 force constants of an adsorbate by finite differences in our DFT code (119 atoms): 640 s on 16 vCPUs (Intel Xeon)."]}